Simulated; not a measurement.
{"formula": "Sc2Hf2Zr5", "space_group": "C2/m", "property": "plasma frequency and Fermi velocity", "method": {"name": "r²SCAN", "program": "The DFT code and BoltzTraP2 26.3.1", "known_error": "In our tests on 28 metals, its plasma frequencies missed the measured ones by 13% in the median and were mostly too high, most of all in the magnets Fe and FeSn, at 1.7 and 2.6 times the measured."}, "notes": ["BoltzTraP2 interpolated the bands from 1990 irreducible k-points. The sums over the Fermi surface are at 300 K, without spin–orbit coupling. The plasma frequency is Drude's, unscreened. All electrons are taken to have one mean free path λ, which isn't calculated. Correlations that make electrons heavier are left out."], "values": {"plasma_frequency_eV": 3.58, "rms_fermi_velocity_1e5_m_per_s": 2.91, "resistivity_times_mean_free_path_1e-16_ohm_m2": 12.0, "lowest_plasma_frequency_eV": 2.94, "highest_plasma_frequency_eV": 4.26, "resistivity_times_mean_free_path_along_best_axis_1e-16_ohm_m2": 8.55, "resistivity_times_mean_free_path_along_worst_axis_1e-16_ohm_m2": 17.3}, "structure": {"cell": {"a": 16.622, "b": 3.209, "c": 9.621, "beta": 125.09}, "sites": [["Sc", "4i", 0.445, 0, 0.6682], ["Hf", "4i", 0.3321, 0, 0.0026], ["Zr", "2a", 0, 0, 0], ["Zr", "4i", 0.1173, 0, 0.6761], ["Zr", "4i", 0.222, 0, 0.3318]], "relaxed_in": "r²SCAN", "starting_structure": "a calculated one from the Alexandria database"}, "ground_state": {"method": "r²SCAN", "program": "dft", "energy_above_hull_meV_per_atom": 90, "magnetic_order": "none"}, "notes_on_the_results": {"notes": ["The plasma frequency is 4.26 eV along b, 3.41 at 2° from c and 2.94 at 2° from the normal to the bc plane, with a root mean square of 3.58. On their own k-mesh, these sums have 1.35 states per eV and atom at the Fermi level.", "The resistivity times λ is 8.55 × 10⁻¹⁶ Ω m² along b, 13.4 at 10° from c and 17.3 at 10° from the normal to the bc plane, with a harmonic mean of 12.0."]}, "run_times": {"this_property": ["r²SCAN single point with band energies, 8 runs (9 atoms, 192 k-points): from 14 s (bands at 264 k-points) to 35 s (bands at 995 k-points) on 16 vCPUs (AMD EPYC), summing to 2.8 min.", "BoltzTraP2, band interpolation and Boltzmann transport, 4 runs (9 atoms, 11 bands): from 3 s (104 irreducible k-points) to 19 s (1,990 irreducible k-points) on 4 vCPUs (AMD EPYC), summing to 31 s.", "Together these used 46 vCPU-minutes."]}}